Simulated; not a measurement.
{"series": "CH3CHOH* → CH2CHOH* + H*, on the clean faces of conductors", "what_changes": "the face", "about": "These values are gathered from the members' own records, and the series may have further members that aren't given here. A pair of members is compared in the methods that have both. The methods disagree on it if two put it in opposite orders, each by more than any stated margin, and it's otherwise too close to tell if one is within that margin. Signs are counted likewise. A percentage is null where the mean size is within the margin. Agreement between methods doesn't show that they're right.", "quantities": [{"quantity": "the reaction's energy, in eV", "methods_and_checks": ["Plane-wave PAW DFT. rev-vdW-DF2 made the structures and vibrations, from starts that learned potentials proposed, and r²SCAN+rVV10, optB88-vdW and RPBE are single points on those structures. optB88-vdW is close kin to rev-vdW-DF2, so their agreement shows little, and RPBE has no dispersion, so it binds large fragments too weakly. A star marks what is adsorbed. Each fragment is alone in its cell on a clean face, where a film that grows is crowded and rough. Energies are electronic, with no zero-point energy unless they say so. Against 9 binding energies of H, O and small molecules on Ru, Rh and Ir, derived from measurements, the mean absolute error was 0.33 eV (29% of the mean size) in rev-vdW-DF2, 0.49 (43%) in r²SCAN+rVV10, 0.33 (29%) in optB88-vdW and 0.29 (25%) in RPBE. In rev-vdW-DF2, all of them were too strong. RPBE's error is mostly that of NH₃ and two alkanes, which it binds too weakly or not at all. In rev-vdW-DF2, 7 differences between them of over 0.2 eV (0.61 on average) were 25% off, and 100% had the right sign. So rev-vdW-DF2 missed our pass mark (0.2 eV and 25%, with differences under 50% off and 85% right in sign). Trends between faces are barely tested. No measured case had a halogen, a precursor or a large ligand, or was on Mo or a compound."], "members": [{"member": "Co(0001)", "rev-vdW-DF2": -0.38, "r²SCAN+rVV10": -0.37, "optB88-vdW": -0.27, "RPBE": -0.13}, {"member": "Cu(111)", "rev-vdW-DF2": -0.03, "r²SCAN+rVV10": -0.1, "optB88-vdW": 0.0, "RPBE": -0.02}, {"member": "Ir(111)", "rev-vdW-DF2": -0.21, "r²SCAN+rVV10": -0.28, "optB88-vdW": -0.14, "RPBE": 0.01}, {"member": "Mo(110)", "rev-vdW-DF2": -0.58, "r²SCAN+rVV10": -0.66, "optB88-vdW": -0.49, "RPBE": -0.37}, {"member": "Ni(111)", "rev-vdW-DF2": -0.29, "r²SCAN+rVV10": -0.29, "optB88-vdW": -0.14, "RPBE": -0.07}, {"member": "Pt(111)", "rev-vdW-DF2": -0.17, "r²SCAN+rVV10": -0.3, "optB88-vdW": -0.05, "RPBE": 0.04}, {"member": "Rh(111)", "rev-vdW-DF2": -0.2, "r²SCAN+rVV10": -0.27, "optB88-vdW": -0.1, "RPBE": 0.05}, {"member": "Ru(0001)", "rev-vdW-DF2": -0.43, "r²SCAN+rVV10": -0.53, "optB88-vdW": -0.31, "RPBE": -0.2}, {"member": "W(110)", "rev-vdW-DF2": -0.67, "r²SCAN+rVV10": -0.84, "optB88-vdW": -0.55, "RPBE": -0.49}], "agreement": {"margin": 0.05, "all methods but RPBE": {"on_each_member's_sign": {"agree": 7, "disagree": 0, "too_close_to_tell": 2}, "on_each_pair's_order": {"agree": 28, "disagree": 0, "too_close_to_tell": 8}}, "all methods": {"on_each_member's_sign": {"agree": 5, "disagree": 0, "too_close_to_tell": 4}, "on_each_pair's_order": {"agree": 25, "disagree": 2, "too_close_to_tell": 9}}, "r²SCAN+rVV10 against rev-vdW-DF2": {"on_each_member's_sign": {"agree": 8, "disagree": 0, "too_close_to_tell": 1}, "on_each_pair's_order": {"agree": 29, "disagree": 0, "too_close_to_tell": 7}, "mean_difference": -0.0756, "mean_absolute_difference_as_percent_of_the_mean_size": 23.6, "mean_absolute_difference_in_changes_between_members_as_percent_of_their_mean_size": 26.7}, "optB88-vdW against rev-vdW-DF2": {"on_each_member's_sign": {"agree": 7, "disagree": 0, "too_close_to_tell": 2}, "on_each_pair's_order": {"agree": 29, "disagree": 0, "too_close_to_tell": 7}, "mean_difference": 0.101, "mean_absolute_difference_as_percent_of_the_mean_size": 30.7, "mean_absolute_difference_in_changes_between_members_as_percent_of_their_mean_size": 16.1}, "RPBE against rev-vdW-DF2": {"on_each_member's_sign": {"agree": 5, "disagree": 0, "too_close_to_tell": 4}, "on_each_pair's_order": {"agree": 28, "disagree": 2, "too_close_to_tell": 6}, "mean_difference": 0.198, "mean_absolute_difference_as_percent_of_the_mean_size": 60.1, "mean_absolute_difference_in_changes_between_members_as_percent_of_their_mean_size": 27.6}}}, {"quantity": "the barrier, as the rise from the reactants to the highest of them, the top and the products, in eV", "methods_and_checks": ["Plane-wave PAW DFT. rev-vdW-DF2 made the structures and vibrations, from starts that learned potentials proposed, and r²SCAN+rVV10, optB88-vdW and RPBE are single points on those structures. optB88-vdW is close kin to rev-vdW-DF2, so their agreement shows little, and RPBE has no dispersion, so it binds large fragments too weakly. A star marks what is adsorbed. Each fragment is alone in its cell on a clean face, where a film that grows is crowded and rough. Energies are electronic, with no zero-point energy unless they say so. Against 15 barriers of small molecules on Ru, Rh, Ir and NiAl, derived from measurements (three are those of functionals that match molecular beams, one of them RPBE), the mean absolute error was 0.41 eV (46% of the mean size) in rev-vdW-DF2, 0.50 (55%) in r²SCAN+rVV10, 0.35 (39%) in optB88-vdW and 0.16 (18%) in RPBE. On average rev-vdW-DF2 put the 7 from the gas 0.56 eV (77%) too low, the 5 splittings on the surface 0.29 eV (31%) too low and the 3 recombinations 0.28 eV (22%) too high. In rev-vdW-DF2, 29 differences between them of over 0.2 eV (0.87 on average) were 58% off, and 86% had the right sign. So rev-vdW-DF2 missed our pass mark (0.2 eV and 25%, with differences under 50% off and 85% right in sign). RPBE met it. Trends between faces are barely tested. No measured case had a halogen, a precursor or a large ligand, or was on Mo or a silicide."], "members": [{"member": "Co(0001)", "rev-vdW-DF2": 0.35, "r²SCAN+rVV10": 0.36, "optB88-vdW": 0.46, "RPBE": 0.53}, {"member": "Cu(111)", "rev-vdW-DF2": 0.81, "r²SCAN+rVV10": 0.96, "optB88-vdW": 0.85, "RPBE": 0.69}, {"member": "Ir(111)", "rev-vdW-DF2": 0.57, "r²SCAN+rVV10": 0.53, "optB88-vdW": 0.68, "RPBE": 0.77}, {"member": "Mo(110)", "rev-vdW-DF2": 0.37, "r²SCAN+rVV10": 0.37, "optB88-vdW": 0.47, "RPBE": 0.51}, {"member": "Ni(111)", "rev-vdW-DF2": 0.48, "r²SCAN+rVV10": 0.49, "optB88-vdW": 0.63, "RPBE": 0.72}, {"member": "Pt(111)", "rev-vdW-DF2": 0.73, "r²SCAN+rVV10": 0.67, "optB88-vdW": 0.86, "RPBE": 0.95}, {"member": "Rh(111)", "rev-vdW-DF2": 0.52, "r²SCAN+rVV10": 0.49, "optB88-vdW": 0.63, "RPBE": 0.73}, {"member": "Ru(0001)", "rev-vdW-DF2": 0.44, "r²SCAN+rVV10": 0.4, "optB88-vdW": 0.54, "RPBE": 0.6}, {"member": "W(110)", "rev-vdW-DF2": 0.36, "r²SCAN+rVV10": 0.32, "optB88-vdW": 0.47, "RPBE": 0.49}], "agreement": {"margin": 0.05, "all methods but RPBE": {"on_each_member's_sign": {"agree": 9, "disagree": 0}, "on_each_pair's_order": {"agree": 26, "disagree": 0, "too_close_to_tell": 10}}, "all methods": {"on_each_member's_sign": {"agree": 9, "disagree": 0}, "on_each_pair's_order": {"agree": 23, "disagree": 2, "too_close_to_tell": 11}}, "r²SCAN+rVV10 against rev-vdW-DF2": {"on_each_member's_sign": {"agree": 9, "disagree": 0}, "on_each_pair's_order": {"agree": 27, "disagree": 0, "too_close_to_tell": 9}, "mean_difference": -0.00444, "mean_absolute_difference_as_percent_of_the_mean_size": 8.2, "mean_absolute_difference_in_changes_between_members_as_percent_of_their_mean_size": 32.9}, "optB88-vdW against rev-vdW-DF2": {"on_each_member's_sign": {"agree": 9, "disagree": 0}, "on_each_pair's_order": {"agree": 28, "disagree": 0, "too_close_to_tell": 8}, "mean_difference": 0.107, "mean_absolute_difference_as_percent_of_the_mean_size": 20.7, "mean_absolute_difference_in_changes_between_members_as_percent_of_their_mean_size": 16.0}, "RPBE against rev-vdW-DF2": {"on_each_member's_sign": {"agree": 9, "disagree": 0}, "on_each_pair's_order": {"agree": 25, "disagree": 2, "too_close_to_tell": 9}, "mean_difference": 0.151, "mean_absolute_difference_as_percent_of_the_mean_size": 34.6, "mean_absolute_difference_in_changes_between_members_as_percent_of_their_mean_size": 55.1}}}]}